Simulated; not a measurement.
{"formula": "Ba2Pd4BiAs3", "space_group": "P-4m2", "property": "orbital make-up of the electronic states", "method": {"name": "r²SCAN, with Löwdin's projections of the states", "program": "our DFT code", "known_error": "In our tests on 61 crystals, our DFT code and VASP agreed within 0.05 eV on a centre and 1 point on a share nine times in ten, but another choice of orbitals often changes a share by 10 to 60% of itself, and typically moves a centre by 0.1 eV, or by 0.3 for an early metal's d and 0.7 for a metal's p."}, "notes": ["Our DFT code projects the states on free atoms' orbitals, made orthogonal by Löwdin's method, and our own script averages over energy, so counts and shares are approximate.", "A shell's centre is the mean energy of the middle 80% of its filled states, over all its element's atoms, and its marks are the means around their 10% and 90% points. Its count includes its share of the bonds, so a formally empty shell has one too.", "Energies are from the Fermi level, and states are counted down to −12 eV, or −17 for Ba 5p, Bi 6s, Bi 6p, As 4s and As 4p. A shell may have gaps between its marks, so its centre is a mean and needn't be a level. Weight in a distant band can pull a mark far out, and the centre too.", "Densities of states are of both spins, and are converged to about 5%, except beside narrow peaks and in dips. Those at the Fermi level are averaged over about 0.1 eV, so beside a steep edge they take in its tail.", "The rest of the states lies in shells that aren't named, such as most elements' outer s, or in no orbital, as between the atoms. Most metals' empty p shells aren't projected on, so their neighbours' counts and shares take in part of that weight.", "The empty d shell of Ba is projected on for the shares, and not for the counts.", "The d shell of Ba is wide enough to take in part of the neighbours' states, so its weight at the Fermi level can be too high.", "These states are calculated without spin–orbit coupling, which would split Ba 5p and Bi 6p."], "values": {"filled_shells": {"Ba 5p": {"electrons_per_atom": 6.0, "centre_eV": -13.35, "lower_mark_eV": -13.6, "upper_mark_eV": -12.0}, "Pd 4d": {"electrons_per_atom": 9.3, "centre_eV": -3.04, "lower_mark_eV": -4.5, "upper_mark_eV": -1.4}, "Bi 6s": {"electrons_per_atom": 1.8, "centre_eV": -11.11, "lower_mark_eV": -13.0, "upper_mark_eV": -4.8}, "Bi 6p": {"electrons_per_atom": 3.4, "centre_eV": -3.25, "lower_mark_eV": null, "upper_mark_eV": -0.6}, "As 4s": {"electrons_per_atom": 1.7, "centre_eV": -11.02, "lower_mark_eV": -12.2, "upper_mark_eV": -5.9}, "As 4p": {"electrons_per_atom": 3.9, "centre_eV": -3.18, "lower_mark_eV": -5.1, "upper_mark_eV": -0.5}}, "states_at_the_fermi_level_per_eV_per_atom": 0.53, "mean_states_per_eV_per_atom_in_ranges_from_the_fermi_level": {"−1.5 to 0 eV": 0.61, "−0.3 to 0 eV": 0.59, "0 to 0.3 eV": 0.49, "0 to 1.5 eV": 0.36}, "shares_at_the_fermi_level_percent": {"As 4p": 34, "Pd 4d": 30, "Ba 5d": 16, "Bi 6p": 10, "As 4s": 3, "Bi 6s": 1, "the rest": 6}, "states_at_the_fermi_level_per_eV_per_atom_of_its_element": {"Ba 5d": 0.41, "Pd 4d": 0.4, "Bi 6s": 0.032, "Bi 6p": 0.54, "As 4s": 0.052, "As 4p": 0.61}}, "structure": {"cell": {"a": 4.595, "c": 10.593}, "sites": [["Ba", "2g", 0, 0.5, 0.2374], ["Pd", "1a", 0, 0, 0], ["Pd", "1b", 0.5, 0.5, 0], ["Pd", "2g", 0, 0.5, 0.6401], ["Bi", "1c", 0.5, 0.5, 0.5], ["As", "1d", 0, 0, 0.5], ["As", "2g", 0, 0.5, 0.8818]], "relaxed_in": "r²SCAN", "starting_structure": "a calculated one from the Alexandria database"}, "ground_state": {"method": "r²SCAN", "program": "our DFT code", "energy_above_hull_meV_per_atom": 46, "magnetic_order": "none"}, "notes_on_the_results": {"notes": ["Part of Bi 6p lies far down, among the s bands, which pull its lower mark down to −6.7 eV, so that isn't given as a value.", "Within 1.5 eV of the Fermi level the density of states, per eV and atom and averaged over about 0.1 eV, is highest (0.79) at −1.05 eV. Within 1.5 eV of the Fermi level it is lowest (0.16) at the upper end of that range."]}, "run_times": {"this_property": ["Our DFT code, r²SCAN single point with density of states, 2 runs (10 atoms, 256 k-points, 1,372-point k-mesh for the density of states): 37 to 40 s each on 16 vCPUs (AMD EPYC).", "Of these, the runs added for the analysis of the shells (methods run: r²SCAN) used 11 vCPU-minutes.", "Of these, the runs added for the analysis of the Fermi level (methods run: r²SCAN) used 9.9 vCPU-minutes.", "A calculation may also rest on runs that weren't added for it."]}}